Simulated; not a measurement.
{"formula": "Sr2Ag4In5", "space_group": "Fmmm", "property": "plasma frequency and Fermi velocity", "method": {"name": "r²SCAN", "program": "The DFT code and BoltzTraP2 26.3.1", "known_error": "In our tests on 28 metals, its plasma frequencies missed the measured ones by 13% in the median and were mostly too high, most of all in the magnets Fe and FeSn, at 1.7 and 2.6 times the measured."}, "notes": ["BoltzTraP2 interpolated the bands from 2346 irreducible k-points. The sums over the Fermi surface are at 300 K, without spin–orbit coupling. The plasma frequency is Drude's, unscreened. All electrons are taken to have one mean free path λ, which isn't calculated. Correlations that make electrons heavier are left out."], "values": {"plasma_frequency_eV": 4.32, "rms_fermi_velocity_1e5_m_per_s": 6.93, "resistivity_times_mean_free_path_1e-16_ohm_m2": 19.6, "lowest_plasma_frequency_eV": 4.06, "highest_plasma_frequency_eV": 4.56, "resistivity_times_mean_free_path_along_best_axis_1e-16_ohm_m2": 18.5, "resistivity_times_mean_free_path_along_worst_axis_1e-16_ohm_m2": 21.7}, "structure": {"cell": {"a": 6.107, "b": 10.328, "c": 17.779}, "sites": [["Sr", "8i", 0, 0, 0.3701], ["Ag", "16m", 0, 0.1458, 0.1334], ["In", "4a", 0, 0, 0], ["In", "8e", 0.25, 0.25, 0], ["In", "8f", 0.25, 0.25, 0.25]], "relaxed_in": "r²SCAN", "starting_structure": "a calculated one from the Alexandria database"}, "ground_state": {"method": "r²SCAN", "program": "dft", "energy_above_hull_meV_per_atom": 83, "magnetic_order": "none"}, "notes_on_the_results": {"notes": ["The plasma frequency is 4.56 eV along a, 4.32 along c and 4.06 along b, with a root mean square of 4.32. On their own k-mesh, these sums have 0.38 states per eV and atom at the Fermi level.", "The resistivity times λ is 18.5 × 10⁻¹⁶ Ω m² along a, 19.0 along c and 21.7 along b, with a harmonic mean of 19.6."]}, "run_times": {"this_property": ["r²SCAN single point with band energies, 10 runs (11 atoms, 189 k-points): from 11 s (bands at 147 k-points) to 62 s (bands at 1,173 k-points) on 16 vCPUs, summing to 6.0 min.", "BoltzTraP2, band interpolation and Boltzmann transport, 5 runs (11 atoms, 7 bands): from 6 s (60 irreducible k-points) to 32 s (2,346 irreducible k-points) on 4 vCPUs (Intel Xeon), summing to 67 s.", "Together these used 1.7 vCPU-hours."]}}